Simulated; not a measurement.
{"material": "amorphous SiO₂/largely crystalline HfO₂ with an oxide layer of 50% Ce and 50% Po", "family": "dipole layers between amorphous silica and largely crystalline hafnia", "design": {"dopant": "Ce", "codopant": "Po", "share": 50}, "added_cations_1e14_per_cm2": {"Ce": 3.63, "Po": 3.63}, "method": "Learned potentials made this structure. NEP89 quenched the two films, and PET-MAD relaxed them, and then, with every mass set to 25 u, melted the middle of the stack at 5000 K, held it at 3200 K for 4.5 ps, cooled it to 1400 K in 9 ps and then to 100 K, and relaxed it. r²SCAN at 500 eV (PAW, Γ point, dipole correction) then relaxed it for up to 12 steps, towards 0.12 eV/Å. Atoms tagged 0 stayed where the potentials put them, and those tagged 2 moved as one body. The undoped stacks' and crystalline oxides' values were calculated beforehand in the DFT code, with the same PAW files. A threshold shift is the vacuum step of a blank, which is the same stack with a layer of HfO₂, less this stack's.", "check_against_measurements": "This method missed its check: for six elements, differences between mean shifts were 0.32 V off, where 0.25 was allowed and predicting no change gives 0.44. That supports a large change's direction, and not its size. The other quantities are unchecked. No measured shift was compared for Ce. No measured shift was compared for Po.", "limits": "There is no silicon channel, gate metal or fixed charge, and the layer was put at the interface by hand. The potentials have no explicit long-range electrostatics. PET-MAD's energies favour large dipoles more than r²SCAN's do, so it probably exaggerates differences between layers. The slab's free faces can set its gap. The melt's height is fixed by an assumed volume for each oxide, which the added thickness mostly repeats.", "note": "This is one small glass. Its step scatters from glass to glass by 0.6 to 1.2 V, depending on the layer, so only the mean of many is a prediction. A state's shares are as the DFT code divides it among the atoms, and another division would give other shares.", "zero_of_the_shifts": "The blank only adds HfO₂ to HfO₂, which should shift nothing, yet its vacuum step lies 0.26 ± 0.05 V from that of the stack with no layer, for an unknown cause. So the zero of these shifts is unsure by about that much, and those from the blank were mostly more negative than the measured ones.", "threshold_shift_of_all_cells_V": {"mean": -0.741, "standard_error": 0.06, "cells": 122, "mean_from_the_stack_with_no_layer": -0.474}, "r2SCAN": {"vacuum_step_hafnia_less_silica_eV": -1.707, "slab_gap_eV": 1.443, "highest_filled_state_shares": {"O": 0.93, "Si": 0.0, "Hf": 0.04, "Ce": 0.03, "Po": 0.0}, "lowest_empty_state_shares": {"O": 0.03, "Si": 0.0, "Hf": 0.0, "Ce": 0.97, "Po": 0.0}, "threshold_shift_V": -0.217, "largest_force_left_eV_per_angstrom": 0.108, "dopants": {"Ce": {"effective_coordination_number": 5.08, "oxygen_bond_angstrom": 2.233, "share_of_its_oxygens_on_Si": 0.27, "share_of_its_oxygens_on_Hf": 0.64}, "Po": {"effective_coordination_number": 3.66, "oxygen_bond_angstrom": 2.067, "share_of_its_oxygens_on_Si": 0.44, "share_of_its_oxygens_on_Hf": 0.44}}, "Si_O_Si_bridges": 43, "oxygens_on_one_Si": 11, "O_O_bonds": 0}, "structure_from_the_learned_potentials": {"cell_angstrom": [10.5, 10.5, 30.0], "elements": "O O O O O Si O Si O O O O Si O Si O Si O Si O O O O Si O Si Si Si O Si O O O Si O Si Si O Si Si O O Si O O Si O Si O O O O O O O Si Si O O O O Si O O O O O O Si O O Si O O O O Hf O Hf Hf Hf Hf O O O O O O O Hf O O O O O O Hf O Hf Hf O O O O O O Hf O O O O Hf O Hf O O O Hf O Hf O O O O Hf O O O O O Hf Hf Hf O O Hf Hf O O Hf O Hf Hf Hf Ce Ce O O Po Po O O O O O O O O Ce O O O O O Po O Po Ce", "tags": "111010001010100110011111111010010001111111010010001100111010000001000010112111222221212221211121221211112122112121212222221122122212111112112112111111111111111111111111", "positions_angstrom": [[3.955, 2.302, 10.128], [2.508, 7.591, 10.003], [3.96, 4.94, 9.923], [7.817, 4.798, 8.21], [8.213, 0.168, 11.603], [1.522, 1.25, 6.459], [5.402, 3.393, 7.953], [4.64, 0.647, 6.59], [5.844, 9.771, 13.187], [2.52, 8.545, 5.639], [0.374, 0.206, 18.798], [1.077, 5.396, 6.94], [4.28, 0.765, 9.63], [9.558, 6.74, 8.171], [8.636, 4.002, 7.054], [9.506, 0.811, 9.353], [2.966, 7.484, 11.537], [3.071, 0.876, 6.345], [10.462, 2.067, 8.813], [4.382, 8.174, 11.779], [1.896, 8.496, 12.321], [7.46, 6.461, 10.147], [1.123, 4.947, 14.481], [9.836, 5.404, 11.734], [0.823, 5.447, 18.93], [0.231, 8.376, 12.217], [5.244, 0.511, 12.31], [1.106, 8.886, 6.357], [8.345, 5.349, 12.349], [4.436, 5.568, 5.958], [0.708, 10.421, 5.896], [0.451, 2.791, 10.173], [4.964, 9.688, 5.957], [10.241, 6.297, 6.752], [1.336, 2.779, 5.854], [5.383, 8.211, 13.068], [0.012, 2.635, 11.802], [4.615, 7.836, 14.446], [0.611, 3.432, 14.758], [9.622, 0.087, 10.799], [2.993, 5.99, 12.228], [9.731, 5.252, 10.136], [2.011, 4.146, 6.486], [10.476, 6.806, 12.215], [1.316, 8.785, 7.983], [4.153, 4.334, 8.438], [8.194, 1.188, 14.1], [5.995, 3.208, 6.429], [0.04, 7.7, 5.974], [4.352, 5.691, 7.579], [0.327, 4.239, 12.135], [10.134, 9.039, 10.856], [7.597, 3.036, 6.323], [9.241, 5.176, 6.084], [2.992, 10.229, 9.564], [7.891, 1.465, 12.551], [7.034, 6.0, 11.674], [9.753, 3.099, 7.795], [6.592, 7.242, 12.605], [5.626, 4.54, 5.564], [3.855, 8.33, 7.878], [4.02, 8.399, 6.248], [4.667, 7.1, 5.512], [5.421, 1.825, 5.825], [1.115, 1.322, 8.004], [3.751, 0.913, 12.806], [2.792, 3.655, 7.839], [5.012, 0.698, 8.175], [2.661, 8.774, 8.9], [3.067, 4.83, 5.444], [0.274, 0.89, 11.687], [8.626, 5.834, 9.14], [8.319, 9.209, 16.012], [9.374, 0.386, 20.929], [2.408, 1.992, 24.554], [6.12, 8.442, 20.34], [5.694, 6.879, 19.208], [5.847, 0.394, 20.953], [7.657, 8.389, 24.128], [2.406, 5.803, 23.032], [0.657, 8.39, 24.13], [0.657, 3.139, 24.13], [7.657, 6.916, 22.74], [10.048, 1.062, 16.589], [0.656, 9.641, 22.545], [9.631, 3.592, 15.348], [0.658, 1.668, 22.74], [5.908, 7.244, 24.554], [0.658, 4.391, 22.547], [4.188, 4.118, 20.456], [9.405, 9.683, 24.501], [5.913, 4.803, 11.72], [2.513, 5.471, 20.876], [2.623, 2.952, 20.364], [9.406, 1.992, 24.553], [7.6, 6.246, 19.194], [4.158, 8.389, 24.131], [7.656, 1.667, 22.739], [5.829, 1.547, 18.158], [5.906, 5.803, 23.032], [2.717, 5.674, 16.72], [3.8, 7.783, 19.745], [0.722, 2.821, 18.481], [6.217, 5.013, 16.63], [2.406, 7.243, 24.556], [8.627, 6.506, 14.88], [5.906, 0.554, 23.029], [9.407, 7.242, 24.555], [6.033, 3.137, 19.717], [4.483, 0.02, 18.567], [4.155, 4.389, 22.548], [2.46, 6.737, 18.613], [7.656, 9.64, 22.544], [4.372, 4.448, 16.716], [4.155, 9.639, 22.546], [9.141, 8.481, 20.141], [2.404, 9.684, 24.504], [2.406, 0.554, 23.03], [0.657, 6.917, 22.741], [9.407, 0.554, 23.028], [5.907, 1.993, 24.554], [5.906, 4.435, 24.506], [2.399, 10.387, 20.839], [9.434, 5.609, 20.929], [7.657, 3.139, 24.13], [4.157, 1.667, 22.741], [0.693, 2.386, 13.439], [4.156, 6.916, 22.744], [7.654, 4.39, 22.547], [2.404, 4.434, 24.507], [7.707, 4.475, 20.321], [9.407, 5.804, 23.031], [7.605, 9.778, 20.465], [4.028, 4.688, 14.663], [7.518, 2.309, 17.105], [8.038, 0.697, 15.95], [4.253, 9.661, 20.383], [9.406, 4.432, 24.503], [0.991, 7.907, 19.472], [0.517, 9.627, 20.404], [5.907, 9.685, 24.503], [0.934, 4.037, 20.366], [9.708, 6.753, 19.287], [4.157, 3.139, 24.131], [9.238, 1.904, 18.874], [1.802, 0.321, 13.6], [7.538, 0.389, 18.808], [6.032, 0.34, 16.39], [4.089, 3.944, 11.636], [1.497, 1.309, 17.286], [1.712, 2.656, 15.682], [2.436, 10.32, 15.39], [5.274, 0.134, 10.738], [8.857, 2.621, 11.96], [9.476, 3.109, 20.605], [6.279, 1.781, 12.47], [8.656, 4.139, 18.515], [4.212, 5.32, 18.73], [4.467, 9.187, 16.511], [10.361, 9.183, 13.563], [5.852, 5.494, 20.912], [5.598, 7.758, 17.448], [9.5, 6.766, 17.304], [4.331, 2.632, 17.377], [9.77, 7.938, 15.577], [2.757, 8.209, 17.233], [2.708, 6.201, 14.64], [8.284, 4.858, 16.477]]}, "structure_after_r2SCAN": {"cell_angstrom": [10.5, 10.5, 30.0], "elements": "O O O O O Si O Si O O O O Si O Si O Si O Si O O O O Si O Si Si Si O Si O O O Si O Si Si O Si Si O O Si O O Si O Si O O O O O O O Si Si O O O O Si O O O O O O Si O O Si O O O O Hf O Hf Hf Hf Hf O O O O O O O Hf O O O O O O Hf O Hf Hf O O O O O O Hf O O O O Hf O Hf O O O Hf O Hf O O O O Hf O O O O O Hf Hf Hf O O Hf Hf O O Hf O Hf Hf Hf Ce Ce O O Po Po O O O O O O O O Ce O O O O O Po O Po Ce", "tags": "111010001010100110011111111010010001111111010010001100111010000001000010112111222221212221211121221211112122112121212222221122122212111112112112111111111111111111111111", "positions_angstrom": [[4.006, 2.236, 10.199], [2.557, 7.549, 9.983], [3.976, 4.883, 9.936], [7.817, 4.798, 8.21], [8.384, 0.003, 11.586], [1.522, 1.25, 6.459], [5.402, 3.393, 7.953], [4.64, 0.647, 6.59], [5.946, 9.59, 13.148], [2.52, 8.545, 5.639], [1.086, -0.308, 18.648], [1.077, 5.396, 6.94], [4.327, 0.724, 9.653], [9.558, 6.74, 8.171], [8.636, 4.002, 7.054], [9.56, 0.779, 9.363], [3.075, 7.336, 11.493], [3.071, 0.876, 6.345], [10.462, 2.067, 8.813], [4.527, 7.977, 11.702], [2.045, 8.33, 12.334], [7.483, 6.416, 10.164], [1.467, 4.714, 14.556], [9.906, 5.328, 11.709], [1.419, 4.925, 18.86], [0.381, 8.297, 12.202], [5.391, 0.38, 12.312], [1.106, 8.886, 6.357], [8.416, 5.157, 12.292], [4.436, 5.568, 5.958], [0.708, 10.421, 5.896], [0.498, 2.771, 10.163], [4.964, 9.688, 5.957], [10.241, 6.297, 6.752], [1.336, 2.779, 5.854], [5.522, 8.033, 12.988], [0.169, 2.55, 11.796], [4.808, 7.588, 14.372], [1.052, 3.156, 14.697], [9.785, -0.006, 10.766], [3.092, 5.863, 12.225], [9.78, 5.254, 10.106], [2.011, 4.146, 6.486], [10.473, 6.75, 12.275], [1.316, 8.785, 7.983], [4.153, 4.334, 8.438], [8.47, 0.836, 14.103], [5.995, 3.208, 6.429], [0.04, 7.7, 5.974], [4.352, 5.691, 7.579], [0.403, 4.183, 12.142], [10.346, 8.957, 10.811], [7.597, 3.036, 6.323], [9.241, 5.176, 6.084], [3.022, 10.199, 9.601], [8.087, 1.248, 12.6], [7.111, 5.845, 11.661], [9.753, 3.099, 7.795], [6.762, 7.093, 12.616], [5.626, 4.54, 5.564], [3.855, 8.33, 7.878], [4.02, 8.399, 6.248], [4.667, 7.1, 5.512], [5.421, 1.825, 5.825], [1.115, 1.322, 8.004], [3.907, 0.781, 12.834], [2.792, 3.655, 7.839], [5.012, 0.698, 8.175], [2.661, 8.774, 8.9], [3.067, 4.83, 5.444], [0.434, 0.8, 11.638], [8.626, 5.834, 9.14], [8.869, 8.708, 16.082], [10.027, -0.145, 20.783], [3.067, 1.444, 24.426], [6.779, 7.908, 20.125], [6.315, 6.353, 18.992], [6.494, -0.146, 20.816], [8.317, 7.841, 23.999], [3.066, 5.255, 22.904], [1.317, 7.842, 24.002], [1.317, 2.591, 24.001], [8.317, 6.368, 22.611], [10.625, 0.58, 16.457], [1.316, 9.093, 22.417], [10.087, 3.136, 15.325], [1.318, 1.12, 22.611], [6.568, 6.696, 24.425], [1.317, 3.843, 22.419], [4.813, 3.614, 20.336], [10.065, 9.135, 24.372], [5.971, 4.676, 11.688], [3.166, 4.957, 20.731], [3.268, 2.428, 20.25], [10.066, 1.444, 24.425], [8.226, 5.694, 18.933], [4.818, 7.841, 24.002], [8.316, 1.119, 22.611], [6.401, 1.062, 18.1], [6.566, 5.255, 22.903], [3.164, 5.114, 16.71], [4.442, 7.261, 19.596], [1.329, 2.349, 18.393], [6.648, 4.455, 16.526], [3.066, 6.695, 24.427], [8.745, 6.019, 14.922], [6.566, 0.006, 22.901], [10.067, 6.694, 24.427], [6.644, 2.606, 19.604], [5.025, -0.466, 18.478], [4.815, 3.841, 22.42], [3.049, 6.194, 18.557], [8.316, 9.092, 22.415], [4.825, 3.906, 16.568], [4.815, 9.091, 22.418], [9.774, 7.975, 19.951], [3.064, 9.136, 24.375], [3.066, 0.006, 22.902], [1.317, 6.369, 22.612], [10.067, 0.006, 22.9], [6.566, 1.445, 24.426], [6.566, 3.887, 24.377], [3.051, 9.848, 20.727], [10.026, 5.12, 20.79], [8.316, 2.591, 24.002], [4.817, 1.119, 22.612], [1.123, 2.307, 13.258], [4.816, 6.368, 22.615], [8.314, 3.842, 22.418], [3.064, 3.886, 24.378], [8.336, 3.963, 20.216], [10.067, 5.255, 22.902], [8.246, 9.242, 20.328], [4.395, 4.427, 14.531], [8.069, 1.814, 17.051], [8.56, 0.202, 15.906], [4.901, 9.116, 20.274], [10.066, 3.884, 24.375], [1.614, 7.384, 19.372], [1.17, 9.116, 20.268], [6.567, 9.137, 24.374], [1.559, 3.492, 20.256], [10.322, 6.244, 19.126], [4.817, 2.59, 24.003], [9.867, 1.369, 18.783], [1.98, 0.158, 13.641], [8.141, -0.121, 18.68], [6.578, -0.158, 16.339], [4.129, 3.897, 11.636], [2.078, 0.851, 17.144], [2.17, 2.224, 15.464], [2.8, 9.954, 15.331], [5.36, 0.071, 10.724], [9.038, 2.456, 12.101], [10.108, 2.579, 20.528], [6.481, 1.582, 12.555], [9.259, 3.563, 18.442], [4.816, 4.782, 18.584], [4.96, 8.765, 16.443], [10.555, 9.117, 13.55], [6.509, 4.986, 20.761], [6.142, 7.261, 17.266], [10.249, 6.255, 17.114], [4.861, 2.089, 17.242], [10.096, 7.354, 15.378], [3.278, 7.625, 17.048], [3.09, 5.924, 14.779], [8.734, 4.353, 16.474]]}, "run_times": ["melt and quench of 2 cells with the learned potential PET-MAD, 64 runs (168 atoms): 2,161 to 6,933 s each on 4 vCPUs (AMD EPYC, Intel Xeon).", "r²SCAN relaxation, 127 runs (168 atoms): 713 to 6,654 s each on 16 vCPUs (AMD EPYC, Intel Xeon).", "HSE06 single point, 4 runs (168 atoms): 959 to 1,657 s each on 16 vCPUs (AMD EPYC, Intel Xeon).", "r²SCAN relaxation, with no result as it passed its time limit: 21,604 s on 16 vCPUs (Intel Xeon)."]}